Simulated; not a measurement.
{"formula": "Sr2AgAu6Al", "space_group": "C2/m", "property": "electric field gradients and quadrupole couplings", "method": {"name": "r²SCAN", "program": "dft", "known_error": "These runs use's own PAW data, which differ from the ground state's."}, "notes": ["The gradients are for atoms at rest. Vzz is the tensor's principal value of largest size. A coupling is the size of eQVzz/h, for the isotope's tabulated quadrupole moment Q (Stone, IAEA, INDC(NDS)-0833, 2021). A site's number counts its element's sites in the structure's order.", "Spin–orbit coupling is left out, which can move the gradients at and beside Au. In our tests it moved some heavy elements' by next to nothing, and Bi's in Bi₂Se₃ by over half."], "caution": "Some of these results are doubtful; see the notes after them.", "values": {"sites": {"Sr": {"Vzz_1e21_V_per_m2": 1.49, "asymmetry": 0.04, "isotope": "87Sr", "quadrupole_coupling_size_MHz": 11.0, "highest_NQR_line_MHz": 1.84}, "Ag": {"Vzz_1e21_V_per_m2": -12.0, "asymmetry": 0.48}, "Au1": {"Vzz_1e21_V_per_m2": -23.5, "asymmetry": 0.28, "Vzz_axis": "at 28° to its shortest bond (to Al)", "isotope": "197Au", "quadrupole_coupling_size_MHz": 310, "highest_NQR_line_MHz": 157}, "Au2": {"Vzz_1e21_V_per_m2": -25.5, "asymmetry": 0.13, "Vzz_axis": "at 39° to its shortest bond (to Al)", "isotope": "197Au", "quadrupole_coupling_size_MHz": 337, "highest_NQR_line_MHz": 169}, "Al": {"Vzz_1e21_V_per_m2": -2.63, "asymmetry": 0.26, "isotope": "27Al", "quadrupole_coupling_size_MHz": 9.31, "highest_NQR_line_MHz": 2.75}}}, "structure": {"cell": {"a": 12.58, "b": 5.514, "c": 9.058, "beta": 131.25}, "sites": [["Sr", "4i", 0.2659, 0, 0.8152], ["Ag", "2a", 0, 0, 0], ["Au", "4i", 0.2505, 0, 0.387], ["Au", "8j", 0.0051, 0.248, 0.2699], ["Al", "2d", 0, 0.5, 0.5]], "relaxed_in": "r²SCAN", "starting_structure": "a calculated one from the Alexandria database"}, "ground_state": {"method": "r²SCAN", "program": "dft", "energy_above_hull_meV_per_atom": 80, "magnetic_order": "none"}, "notes_on_the_results": {"notes": ["By Löwdin's projections in the DFT code, Au1's d orbitals hold 9.73 electrons, and dxy + dx²−y² − (dxz + dyz)/2 − dz² is +0.05, with z along the axis of Vzz; Au2's d orbitals hold 9.70 electrons, and dxy + dx²−y² − (dxz + dyz)/2 − dz² is +0.06, with z along the axis of Vzz. These counts move charge from anions to cations, so they compare only between sites with like neighbours, and to about 0.03 electron. A positive imbalance makes Vzz more positive, but uneven p orbitals, which aren't counted, often outweigh it.", "The gradient at Au1 and Au2 is less sure than the known error says. Those of linear gold(I) were 11 to 38% too small, and those of square-planar gold(III) up to 1.9 mm/s off, most of all where the measured one is near zero.", "At Sr, Ag and Al, a coarser mesh of k-points may change the gradient by up to a quarter, or by 0.04 × 10²¹ V/m² where it is small."]}, "run_times": {"this_property": ["r²SCAN single point with electric field gradients (10 atoms, 1,944 k-points): 1.8 min on 16 vCPUs (Intel Xeon).", "r²SCAN single point with electric field gradients on a coarser k-mesh as a check (10 atoms, 864 k-points): 2.3 min on 4 vCPUs (Intel Xeon).", "r²SCAN single point (10 atoms, 384 k-points): 16 s on 16 vCPUs (AMD EPYC).", "Together these used 41 vCPU-minutes."]}}